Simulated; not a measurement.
{"formula": "Ag3AuS2", "space_group": "I4_132", "property": "refractive index and optical absorption", "method": {"name": "r²SCAN by independent particles, moved to HSE06's gap, without excitons, local fields, phonons or spin–orbit coupling", "program": "dft", "known_error": "In our tests on 54 crystals with direct gaps over 1.2 eV, it missed the refractive index measured below the gap by 3% on average, while Abbe numbers were about a quarter too high, and absorption near the edge was often only half the measured."}, "notes": ["The onsets share the error of HSE06's gap. In our tests on 80 compounds of Cu or Ag, HSE06 missed the measured gap by 0.35 eV on average, and was usually too narrow.", "The remaining notes are on the crystal's structure and ground state.", "r²SCAN puts Cu's and Ag's filled d levels too high, so such a compound's gap is typically 0.6 to 1.1 eV too narrow, and can close."], "caution": "Some of these results are doubtful; see the notes after them.", "structure": {"cell": {"a": 9.775}, "sites": [["Ag", "24f", 0.3842, 0, 0.25], ["Au", "8a", 0.125, 0.125, 0.125], ["S", "16e", 0.2639, 0.2639, 0.2639]], "relaxed_in": "r²SCAN", "starting_structure": "a calculated one from the Open Quantum Materials Database"}, "values": {"refractive_index_at_long_wavelengths": 3.07, "electronic_permittivity": 9.43, "refractive_index_at_589_nm": 3.5, "abbe_number": null, "onset_of_direct_absorption_at_1_per_μm_eV": 1.39, "onset_above_band_gap_eV": 0.26, "onset_of_direct_absorption_at_10_per_μm_eV": 1.96, "direct_absorption_at_589_nm_per_μm": 14, "efficiency_of_an_ideal_solar_cell_0.5_μm_thick_by_direct_absorption_percent": 26.8}, "ground_state": {"method": "r²SCAN", "program": "dft", "energy_above_hull_meV_per_atom": 6, "magnetic_order": "none"}, "notes_on_the_results": {"notes": ["Every transition is moved up by 0.58 eV, which makes the least direct gap 1.14 eV, as in HSE06. That is also its band gap.", "The transition across r²SCAN's least direct gap, at Γ, is forbidden or nearly so: its Kane energy 2|p|²/m is under 0.01 eV. The first transition at that point whose mean Kane energy is 1 eV or more lies 0.38 eV higher.", "Up to 8 eV, the mean ε₂, smoothed by 0.1 eV, has peaks of 5.2 at 2.3 eV and 11 at 3.7 eV.", "Light of 589 nm lies above the direct gap, so the index there is the real part of a complex one, which we haven't tested and which can change fast with the wavelength. The index doesn't rise from 656 nm to 486, where it is 3.48 and 2.98, so it has no Abbe number.", "Sunlight (AM1.5G) offers 43.1 mA/cm² above the band gap of 1.14 eV, of which a film 500 nm thick on a mirror, with no reflection at its front, absorbs 34.7. With only the radiative loss of a perfect absorber with that gap, a film's efficiency would be 26.8%. That is as uncertain as the absorption near the edge.", "The shift exceeds the gap that it corrects, so the strength of the absorption near the edge is uncertain. If p, d or f levels of Au form a band edge, spin–orbit coupling mixes them, which can brighten a weak or forbidden transition, though not one that parity forbids.", "The remaining notes are on the crystal's structure and ground state.", "Learned potentials relaxed some other structures of this formula and put them higher, and DFT didn't calculate them, so one may still be lower."]}, "run_times": {"this_property": ["HSE06 single point (24 atoms, 32 k-points): 66 s on 16 vCPUs (AMD EPYC).", "r²SCAN single point with independent-particle optics (24 atoms, 5×5×5 k-mesh, 267 bands, k·p interpolation between the k-points): 3.7 min on 4 vCPUs (Intel Xeon).", "r²SCAN single point with independent-particle optics (24 atoms, 5×5×5 k-mesh, 1 k-point for the optics, 34 empty bands): 92 s on 4 vCPUs (Intel Xeon).", "Together these used 39 vCPU-minutes."]}}